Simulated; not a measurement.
{"formula": "PtSeS", "space_group": "P-3m1", "property": "random alloy", "of": {"alloy": "Pt(Se1-xSx)2", "x": 0.5}, "method": {"name": "r²SCAN+rVV10 on a special quasirandom cell of 105 atoms, at 0 K and without the entropy of mixing; the gap is HSE06's without spin–orbit coupling, self-consistent on one k-point, plus what a dense mesh adds in the end members, and with degenerate band edges averaged", "program": "The DFT code, and icet 4.0 for the arrangement", "known_error": "In our tests on nine compounds of Pd, Pt or Ir without moments, none an oxide, fluoride or chloride, HSE06 missed the measured gap by 0.3 eV on average, either way."}, "notes": ["A point with no name holds a band edge of an end member, and in the alloy may lie on a valley's slope.", "The distances are means over each shared site's 3 nearest atoms.", "The formation energy is relative to fcc Pt, trigonal Se and orthorhombic S₈.", "Coordinates of k are in the reciprocal axes of the conventional cell."], "structure": {"cell": {"a": 3.633, "c": 5.278}, "sites": [["Pt", "1a", 0, 0, 0], [{"Se": 0.5, "S": 0.5}, "2d", "1/3", "2/3", 0.24]], "relaxed_in": "r²SCAN+rVV10", "starting_structure": "one between the relaxed PtSe2 and PtS2, both begun in the structure of PtSe2, which is a measured one from the Crystallography Open Database"}, "values": {"band_gap_eV": 0.67, "band_gap_with_spin_orbit_eV": null, "gap_type": "indirect", "valence_top_at": "Γ", "conduction_bottom_at": "near k = (0, 0.29, 0.3)", "least_direct_gap_at_the_points_calculated_eV": 1.31, "gaps_to_the_conduction_edge_at_other_points_eV": {"near k = (0.28, 0.33, 0.05)": 0.86, "near k = (0.11, 0.17, 0.45)": 0.94}, "bowing_at_this_x_eV": null, "end_members_gaps_in_this_structure_eV": {"PtS2": 1.22}, "mixing_energy_meV_per_atom": 7.7, "interaction_parameter_eV_per_shared_site": 0.046, "formation_energy_eV_per_atom": -0.435, "density_g_per_cm3": 8.42, "volume_Å3_per_atom": 20.12, "volume_above_vegards_law_percent": 1.1, "mean_nearest_neighbour_distances_Å": {"Pt–Se": 2.5, "Pt–S": 2.4}}, "ground_state": {"method": "r²SCAN+rVV10", "program": "dft", "energy_above_hull_meV_per_atom": 8}, "notes_on_the_results": {"notes": ["The gap with spin–orbit coupling has no value, since the coupling may have inverted r²SCAN+rVV10's bands, whose gap is 0.35 eV without it. Taken as it stands, the coupling's change of 0.03 eV would give 0.70 eV.", "The bowing has no value, since PtSe2 has no gap in this structure.", "The structure is the supercell's average, in PtSe2's symmetry, and the atoms lie up to 0.20 Å from its sites. A learned potential took the relaxation's first steps, and DFT finished it.", "Another structure of this formula, one from the Materials Project in space group P3m1, lies 3 meV per atom above the crystal, which counts as a tie, and has nearly the same volume."]}, "run_times": {"this_property": ["r²SCAN+rVV10 single point, 4 runs (3 atoms): from 4 s (700 k-points, light settings) to 6 s (700 k-points, spin-polarised, light settings) on 4 vCPUs, summing to 21 s.", "r²SCAN+rVV10 relaxation, 3 runs (3 atoms): from 8 s (288 k-points, 8 steps) to 38 s (3,888 k-points, 6 steps) on 4 vCPUs (Intel Xeon), summing to 65 s.", "r²SCAN+rVV10 single point with band energies, 3 runs (3 atoms, 864 k-points): from 6 s (bands at 14 k-points) to 18 s (bands at 1,251 k-points) on 4 vCPUs, summing to 34 s.", "r²SCAN+rVV10 single point with density of states (3 atoms, 2,673 k-points): 13 s on 4 vCPUs (Intel Xeon 6975P-C).", "r²SCAN+rVV10+SOC single point with density of states (3 atoms, 2,673 k-points): 25 s on 4 vCPUs (Intel Xeon 6975P-C).", "r²SCAN+rVV10+SOC single point with band energies (3 atoms, 2,673 k-points, bands at 11 k-points): 55 s on 4 vCPUs (Intel Xeon Platinum 8259CL).", "The learned potential PET-MAD, first guess at the structure, which DFT may not use (3 atoms): 12 s on 4 vCPUs (AMD EPYC).", "r²SCAN+rVV10 single point, 6 runs (3 atoms): from 6 s (864 k-points) to 13 s (280 k-points) on 4 vCPUs (Intel Xeon), summing to 57 s.", "r²SCAN+rVV10 relaxation, 5 runs (3 atoms): from 8 s (240 k-points, 7 steps) to 16 s (384 k-points, 6 steps) on 4 vCPUs (Intel Xeon), summing to 57 s.", "r²SCAN+rVV10 relaxation (105 atoms, 2×2×2 k-mesh, 5 steps): 95 s on 16 vCPUs (AMD EPYC).", "r²SCAN+rVV10 single point with band energies, 4 runs (3 atoms): from 5 s (450 k-points, bands at 31 k-points) to 8 s (450 k-points, bands at 232 k-points) on 4 vCPUs (Intel Xeon), summing to 26 s.", "r²SCAN+rVV10 single point with band energies (105 atoms, 1 k-point, bands at 19 k-points): 92 s on 16 vCPUs (AMD EPYC).", "The learned potential PET-MAD, relaxations of the shaken end members, with the choice of their supercell (105 atoms): 74 s on 4 vCPUs (AMD EPYC).", "HSE06 single point with band energies, 3 runs (3 atoms, bands at 5 k-points): from 8 s (288 k-points) to 26 s (245 k-points) on 16 vCPUs, summing to 48 s.", "icet and the learned potential PET-MAD, search for a special quasirandom structure, and its relaxation to start DFT from (105 atoms): 53 s on 4 vCPUs (AMD EPYC).", "r²SCAN+rVV10+SOC single point with band energies (3 atoms, 35 k-points, bands at 5 k-points): 11 s on 4 vCPUs (Intel Xeon).", "r²SCAN+rVV10+SOC single point with band energies (105 atoms, 1 k-point, bands at 2 k-points): 4.8 min on 16 vCPUs (Intel Xeon).", "HSE06 single point with unfolded bands (105 atoms, 1 k-point, bands at 5 k-points): 73 min on 32 vCPUs (Intel Xeon).", "Together these used 42 vCPU-hours.", "Of these, the runs added for a random alloy's supercell (methods run: r²SCAN+rVV10, a learned potential, HSE06, r²SCAN+rVV10+SOC) used 42 vCPU-hours.", "A calculation may also rest on runs that weren't added for it.", "Its runs, timed or not, include those on its pure end members."]}}